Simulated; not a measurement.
{"formula": "Ba4Mn3O10", "space_group": "Cmce", "property": "lattice thermal conductivity", "of": {"temperature_K": 300}, "method": {"name": "the phonons' Boltzmann equation with three-phonon, four-phonon and isotope scattering but none by spins, and wave-like tunnelling between branches, on forces from r²SCAN+U", "program": "The DFT code, phono3py 4.13 and FourPhonon 1.3, with our own scripts for the force constants", "known_error": "In our test of r²SCAN near 300 K on 44 crystals that are bonded in three dimensions, it lay typically 13% above single crystals' measured values and 50% above polycrystals', and one in ten was off by a factor of 2. None of those was a metal or a magnet, or held hydrogen."}, "notes": ["The crystal is taken as perfectly ordered, and any mixing of its elements on one kind of site, as in a solid solution, would usually lower the conductivity, and greatly if their masses differ widely.", "The conductivity is a mean over directions, for the perfect lattice as it is at 0 K, whether or not that survives to this temperature.", "The force constants were fitted to the forces in 44 randomly displaced supercells, with Born charges found by perturbation theory with PBEsol+U, on the crystal as relaxed in that, with a U of 3.9 eV on Mn.", "The forces are those of the antiferromagnetic state that was calculated, at 0 K. Heat that the spins carry is left out, and so is their scattering of phonons. That scattering would lower the lattice's part, above all where the spins are disordered. In our test at 300 K, MnF₂, MnO and MnTe, and NiO and Fe₂O₃ with a U, came out at 0.7 to 1.4 times their measured conductivities, but Cr₂O₃ at 3.4 times.", "The strongest bonds set the cubic forces' share, which says little of a loosely held atom.", "The carriers' medians are weighted by the heat that each mode carries, and that of the free path needn't be the product of the other two. These medians follow whichever modes still carry the heat, so more scattering can raise them.", "Branches are counted from the lowest at each wavevector.", "The phonons' mesh has 162 wavevectors, and a listed mode's share of the heat is that of all its equivalent wavevectors together. The modes nearest Γ also stand for the longer waves that the mesh misses, so their shares, and those of the lowest frequencies, depend on the mesh.", "Tunnelling between branches is in the conductivity, and is left out of the shares of the heat and of the medians.", "The grains' walls are taken to scatter every phonon. The values by axis within one grain have the bulk crystal's tunnelling.", "An element's sites are numbered in the order in which the structure lists them.", "The heat capacity and the diffusivity too are the vibrations' alone.", "Wavevectors q are in the reciprocal axes of the conventional cell.", "The remaining notes are on the crystal's structure and ground state.", "In our tests on oxides, the gap in r²SCAN with a U missed measured ones by 0.5 eV on average, and was about as often too wide as too narrow.", "r²SCAN+U can choose the wrong magnetic order, or give one to a crystal that really has none."], "caution": "The crystal's structure or ground state is in some doubt; see the notes after the results.", "structure": {"cell": {"a": 5.692, "b": 13.131, "c": 12.782}, "sites": [["Ba", "8f", 0, 0.0385, 0.3587], ["Ba", "8f", 0, 0.2442, 0.111], ["Mn", "4a", 0, 0, 0], ["Mn", "8f", 0, 0.1239, 0.8472], ["O", "8e", 0.25, 0.383, 0.25], ["O", "8f", 0, 0.0331, 0.1447], ["O", "8f", 0, 0.2384, 0.3535], ["O", "16g", 0.2193, 0.1027, 0.9619]], "relaxed_in": "r²SCAN+U (U = 1.7 eV on Mn)", "starting_structure": "a calculated one from the Materials Project"}, "values": {"conductivity_W_per_m_K": 3.0, "conductivity_by_axis_W_per_m_K": {"a": 4.0, "b": 2.2, "c": 2.9}, "isotopically_pure_conductivity_W_per_m_K": 3.0, "conductivity_in_100_nm_grains_W_per_m_K": 2.3, "conductivity_by_axis_within_one_100_nm_grain_W_per_m_K": {"a": 2.9, "b": 1.6, "c": 2.4}, "frequency_below_which_heat_is_carried_in_100_nm_grains_cm-1": {"50%": 74, "90%": 338}, "percent_of_heat_by_the_lowest_three_branches_in_100_nm_grains": 43, "lattice_thermal_diffusivity_mm2_per_s": 1.3, "isochoric_heat_capacity_MJ_per_m3_K": 2.36, "heat_carriers": {"median_free_path_nm": 26, "median_speed_km_per_s": 2.6, "median_lifetime_ps": 8.8, "percent_of_heat_capacity_that_carries_half_the_heat": 0.71}, "frequency_below_which_heat_is_carried_cm-1": {"50%": 53, "90%": 267}, "percent_of_heat_by_frequency_cm-1": {"0 to 50": 47, "50 to 100": 28, "100 to 150": 7, "150 to 200": 4, "200 to 250": 3, "250 to 300": 2, "300 to 350": 2, "350 to 400": 3, "over 400": 4}, "percent_of_heat_by_branch": {"1": 18, "2": 22, "3": 16, "4": 2, "5": 4, "6": 1, "7 to 102": 37}, "modes_that_carry_the_most_heat": [{"branch": 3, "at": "q = (1/9, 0, 0)", "equivalent_wavevectors": 2, "frequency_cm-1": 38, "speed_km_per_s": 5.6, "lifetime_ps": 42, "percent_of_heat": 7.4}, {"branch": 3, "at": "q = (0, 1/3, 0)", "equivalent_wavevectors": 2, "frequency_cm-1": 47, "speed_km_per_s": 5.1, "lifetime_ps": 15, "percent_of_heat": 3.3}, {"branch": 2, "at": "q = (1/9, 0, 0)", "equivalent_wavevectors": 2, "frequency_cm-1": 20, "speed_km_per_s": 3.0, "lifetime_ps": 55, "percent_of_heat": 2.8}, {"branch": 3, "at": "q = (1/9, 1/3, 0)", "equivalent_wavevectors": 4, "frequency_cm-1": 57, "speed_km_per_s": 4.8, "lifetime_ps": 8.8, "percent_of_heat": 2.6}, {"branch": 1, "at": "q = (1/9, 0, 0)", "equivalent_wavevectors": 2, "frequency_cm-1": 18, "speed_km_per_s": 2.8, "lifetime_ps": 59, "percent_of_heat": 2.5}, {"branch": 2, "at": "q = (1/9, 1/3, 0)", "equivalent_wavevectors": 4, "frequency_cm-1": 33, "speed_km_per_s": 3.0, "lifetime_ps": 22, "percent_of_heat": 2.5}, {"branch": 1, "at": "q = (0, 1/3, 0)", "equivalent_wavevectors": 2, "frequency_cm-1": 23, "speed_km_per_s": 2.7, "lifetime_ps": 39, "percent_of_heat": 2.4}, {"branch": 2, "at": "q = (1/9, 1/3, 1/3)", "equivalent_wavevectors": 8, "frequency_cm-1": 42, "speed_km_per_s": 2.8, "lifetime_ps": 12, "percent_of_heat": 2.2}], "heat_capacity_weighted_anharmonic_linewidth_percent_of_frequency": 1.9, "cubic_forces_at_classical_thermal_displacements_percent_of_harmonic": 15, "four_phonon_percent_of_heat_carrying_phonons_scattering": 8, "tunnelling_percent_of_conductivity": 13}, "ground_state": {"method": "r²SCAN+U", "program": "dft", "energy_above_hull_meV_per_atom": 0, "magnetic_order": "antiferromagnetic"}, "notes_on_the_results": {"notes": ["The conductivity would be 9% higher without four-phonon scattering, and unchanged in the relaxation-time approximation.", "Our own correction for the longest sound waves, which phono3py's mesh samples poorly, gives 14% of the conductivity.", "Tunnelling isn't calculated again for the mean values without four-phonon scattering, with one isotope of each element and in grains, but is held at 0.40 W/(m K).", "By the fitted force constants, the lowest optical mode at Γ is 64 cm⁻¹, with 71% of its kinetic energy on Ba (51% on Ba2 and 20% on Ba1), 18% on O and 11% on Mn; and the lowest mode of the waves that double the cell, at q = (0, 0, 1/2), is 38 cm⁻¹, moving the atoms mostly along b, with 66% of its kinetic energy on Ba (34% on Ba2 and 32% on Ba1), 17% on O and 17% on Mn (11% on Mn2). Under 40 cm⁻¹ the fit can be off by tens of cm⁻¹, and can hide a weak instability.", "A separate calculation of its harmonic spectrum, by frozen waves, found no imaginary mode at its own wavevectors.", "The remaining notes are on the crystal's structure and ground state.", "In rougher runs, whose k-points may differ, another magnetic order has nearly the lowest one's energy, and a gap in r²SCAN+U that is about 0.3 eV narrower."]}, "run_times": {"this_property": ["Drawing of randomly displaced supercells: 2 s on 4 vCPUs (Intel Xeon).", "r²SCAN+U single point, 48 runs (spin-polarised): from 21 s (102 atoms, 2 k-points) to 2.1 min (170 atoms, 3 k-points) on 16 vCPUs (AMD EPYC), summing to 45 min.", "PBEsol+U single point (34 atoms, 24 k-points, spin-polarised): 32 s on 4 vCPUs (AMD EPYC).", "PBEsol+U single point (34 atoms, 80 k-points, spin-polarised): 28 s on 16 vCPUs (AMD EPYC).", "PBEsol+U relaxation (34 atoms, 24 k-points, spin-polarised, 7 steps): 40 s on 16 vCPUs (AMD EPYC).", "PBEsol+U single point with band energies, 3 runs (34 atoms, 80 k-points, spin-polarised): from 31 s (bands at 10 k-points) to 53 s (bands at 63 k-points) on 16 vCPUs (AMD EPYC), summing to 2.2 min.", "PBEsol+U DFPT permittivity and Born charges with their ground state (34 atoms, 48 k-points, 192-point k-mesh for the field's response in a reduced basis, spin-polarised): 11 min on 32 vCPUs (AMD EPYC).", "phono3py and FourPhonon, phonon Boltzmann transport with three-phonon scattering and randomly sampled four-phonon processes, after a fit of force constants to given forces (34 atoms, 162 three-phonon q-points): 6.7 min on 16 vCPUs (AMD EPYC).", "Together these used 21 vCPU-hours."]}}